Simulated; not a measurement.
{"formula": "Y3RuPd2", "space_group": "P4/mmm", "property": "orbital make-up of the electronic states", "method": {"name": "r²SCAN, with Löwdin's projections of the states", "program": "our DFT code", "known_error": "In our tests on 61 crystals, our DFT code and VASP agreed within 0.05 eV on a centre and 1 point on a share nine times in ten, but another choice of orbitals often changes a share by 10 to 60% of itself, and typically moves a centre by 0.1 eV, or by 0.3 for an early metal's d and 0.7 for a metal's p."}, "notes": ["Our DFT code projects the states on free atoms' orbitals, made orthogonal by Löwdin's method, and our own script averages over energy, so counts and shares are approximate.", "A shell's centre is the mean energy of the middle 80% of its filled states, over all its element's atoms, and its marks are the means around their 10% and 90% points. Its count includes its share of the bonds, so a formally empty shell has one too.", "Energies are from the Fermi level, and states are counted down to −12 eV, or −17 for Y 4d. A shell may have gaps between its marks, so its centre is a mean and needn't be a level. Weight in a distant band can pull a mark far out, and the centre too.", "Densities of states are of both spins, and are converged to about 5%, except beside narrow peaks and in dips. Those at the Fermi level are averaged over about 0.1 eV, so beside a steep edge they take in its tail.", "The rest of the states lies in shells that aren't named, such as most elements' outer s, or in no orbital, as between the atoms. Most metals' empty p shells aren't projected on, so their neighbours' counts and shares take in part of that weight.", "The d shell of Y is wide enough to take in part of the neighbours' states, so its weight in the filled states and at the Fermi level can be too high."], "values": {"filled_shells": {"Y 4d": {"electrons_per_atom": 2.0, "centre_eV": -2.3, "lower_mark_eV": -4.1, "upper_mark_eV": -0.5}, "Ru 4d": {"electrons_per_atom": 7.5, "centre_eV": -1.75, "lower_mark_eV": -2.9, "upper_mark_eV": -1.0}, "Pd 4d": {"electrons_per_atom": 9.3, "centre_eV": -3.41, "lower_mark_eV": -4.1, "upper_mark_eV": -2.4}}, "states_at_the_fermi_level_per_eV_per_atom": 0.44, "mean_states_per_eV_per_atom_in_ranges_from_the_fermi_level": {"−1.5 to 0 eV": 0.72, "−0.3 to 0 eV": 0.42, "0 to 0.3 eV": 0.47, "0 to 1.5 eV": 0.7}, "shares_at_the_fermi_level_percent": {"Y 4d": 53, "Ru 4d": 11, "Pd 4d": 11, "the rest": 25}, "states_at_the_fermi_level_per_eV_per_atom_of_its_element": {"Y 4d": 0.47, "Ru 4d": 0.3, "Pd 4d": 0.14}}, "structure": {"cell": {"a": 3.44, "c": 10.516}, "sites": [["Y", "1a", 0, 0, 0], ["Y", "2g", 0, 0, 0.3423], ["Ru", "1d", 0.5, 0.5, 0.5], ["Pd", "2h", 0.5, 0.5, 0.1668]], "relaxed_in": "r²SCAN", "starting_structure": "a calculated one from the Alexandria database"}, "ground_state": {"method": "r²SCAN", "program": "our DFT code", "energy_above_hull_meV_per_atom": 11, "magnetic_order": "none"}, "notes_on_the_results": {"notes": ["Within 1.5 eV of the Fermi level the density of states, per eV and atom and averaged over about 0.1 eV, is highest (1.30) at −1.35 eV. Within 1.5 eV of the Fermi level it is lowest (0.33) at −0.40 eV."]}, "run_times": {"this_property": ["Our DFT code, r²SCAN single point with density of states (6 atoms, 400 k-points, 2,527-point k-mesh for the density of states): 35 s on 4 vCPUs (AMD EPYC)."]}}